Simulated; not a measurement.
{"material": "amorphous Si₀.₉Dy₀.₁O₁.₉₅ on monolayer WS₂", "family": "amorphous insulators on monolayer channels", "design": {"channel": "WS2", "host": "Si", "guest": "Dy", "share": 0.1, "nitrogen": 0}, "what": "one cell of amorphous Si₀.₉Dy₀.₁O₁.₉₅", "formula": "Dy4O76Si35", "method": "Quenched from the melt with the learned potential PET-MAD, which also gave the vibrations, and relaxed with its cell in r²SCAN (our DFT code). The gap with vibrations is from one snapshot, so its difference from the gap at rest is noisy. A gap is at Γ. It passes over one filled level for every 20 anions, and up to as many empty ones that are spread over fewer than ten atoms. The optical permittivity is from r²SCAN in VASP.", "check_against_measurements": {"summary": "This method failed its check, against 20 barriers for holes by photoemission on MoS₂ and WS₂ of one or more layers. A change of insulator was 1.31 eV off (root mean square), where 0.5 was allowed and predicting no change gives 1.28. The values were 1.0 eV off, and the worst, one each of TiO₂ and ZnO, 2.5 eV. Three changes of channel on silica were 0.95 eV off, against 0.57. Six conduction edges by internal photoemission were from 0.4 eV too low to 1.4 eV too high. These figures are from before hydrogen was tethered to the anions in the melt. The channel's gap, which the barrier for electrons subtracts, is unchecked, as are the density, the permittivity and the bonds.", "properties": {}}, "known_limit": "Where our DFT code holds a lanthanide's 4f shell in the core, it uses pslibrary's PAW files with an added f projector. That projector was set by agreement with VASP, so a repeat in VASP isn't wholly independent.", "caveats": ["The learned potential treated Dy as Y. DFT has Dy with its 4f shell in the core, so the edges leave out any 4f levels.", "By our own rule, a cell is partly crystallised if its cations' strongest Bragg peak is over half a perfect crystal's. Glassy ones have 0.15 to 0.4 of it, and some lie between.", "The hybrid's gaps of these glasses can miss those of real films by about 2 eV either way. Silica's is 9.9 eV against a measured 8.9 (Afanas'ev and Stesmans, 2000)."], "quench_ps": 13.8, "partly_crystallised": false, "density_g_cm3": 2.809, "optical_permittivity_zz": 2.299, "gap_ev": {"r2scan": 5.354, "hse06": 6.449, "dielectric_dependent_pbe0": 9.068, "dielectric_dependent_pbe0_with_vibrations": 8.913}, "cations": {"Dy": {"anions_around": 6.0, "median_bond_angstrom": 2.258}, "Si": {"anions_around": 4.0, "median_bond_angstrom": 1.618}}, "largest_force_left_ev_angstrom": 0.021, "structure_from_learned_potential": {"lattice_angstrom": [[11.913, 0.0, 0.0], [0.0, 11.913, 0.0], [0.0, 0.0, 11.913]], "sites_fractional": [["O", 0.6735, 0.4649, 0.7679], ["Si", 0.1459, 0.7544, 0.0782], ["Si", 0.849, 0.1912, 0.7472], ["O", 0.2402, 0.2117, 0.2086], ["O", 0.8656, 0.678, 0.5562], ["O", 0.5125, 0.1658, 0.5672], ["O", 0.0657, 0.072, 0.2098], ["Si", 0.7036, 0.3014, 0.0144], ["O", 0.3179, 0.5959, 0.2617], ["O", 0.2785, 0.9949, 0.2751], ["O", 0.7354, 0.908, 0.8651], ["O", 0.0764, 0.8778, 0.7461], ["O", 0.5408, 0.533, 0.2267], ["O", 0.4057, 0.7937, 0.6881], ["O", 0.5245, 0.796, 0.3316], ["Si", 0.6122, 0.5192, 0.4942], ["O", 0.2718, 0.6112, 0.6971], ["O", 0.1953, 0.0445, 0.0639], ["O", 0.6195, 0.7137, 0.8502], ["O", 0.1689, 0.2595, 0.6141], ["Si", 0.957, 0.2871, 0.9532], ["Si", 0.1349, 0.9745, 0.6719], ["Si", 0.6521, 0.1372, 0.2007], ["O", 0.7323, 0.2469, 0.4338], ["Si", 0.771, 0.4338, 0.674], ["O", 0.1195, 0.4578, 0.7538], ["Si", 0.2846, 0.9429, 0.0128], ["Si", 0.8556, 0.7901, 0.4821], ["Si", 0.411, 0.5065, 0.2035], ["O", 0.7823, 0.7582, 0.0139], ["O", 0.2579, 0.9298, 0.6391], ["O", 0.7952, 0.2987, 0.6843], ["O", 0.0919, 0.6267, 0.3104], ["O", 0.8943, 0.0946, 0.6644], ["O", 0.6269, 0.2958, 0.9023], ["Dy", 0.237, 0.7692, 0.7945], ["O", 0.5839, 0.8551, 0.0218], ["O", 0.1849, 0.4702, 0.5439], ["O", 0.8823, 0.8966, 0.5621], ["Si", 0.6694, 0.0254, 0.8279], ["O", 0.6305, 0.3923, 0.0825], ["Si", 0.9251, 0.6338, 0.6721], ["O", 0.2635, 0.8283, 0.0905], ["O", 0.1963, 0.272, 0.8409], ["Dy", 0.9475, 0.8458, 0.8778], ["O", 0.7435, 0.0835, 0.2851], ["O", 0.8974, 0.7109, 0.7768], ["O", 0.9111, 0.6771, 0.182], ["Si", 0.7573, 0.1138, 0.417], ["Si", 0.2036, 0.0806, 0.2097], ["Si", 0.6486, 0.3237, 0.3588], ["Dy", 0.4898, 0.6436, 0.7415], ["O", 0.517, 0.3189, 0.7194], ["O", 0.721, 0.4099, 0.2794], ["O", 0.3223, 0.8091, 0.4698], ["Si", 0.1637, 0.5443, 0.6574], ["O", 0.6723, 0.0411, 0.4948], ["Si", 0.5733, 0.3876, 0.8189], ["Si", 0.6739, 0.7995, 0.9334], ["O", 0.9454, 0.7841, 0.3765], ["O", 0.3663, 0.3374, 0.5622], ["O", 0.7599, 0.1256, 0.8271], ["O", 0.4043, 0.9875, 0.0536], ["O", 0.0983, 0.7619, 0.9531], ["O", 0.5658, 0.4039, 0.4299], ["Si", 0.4355, 0.2498, 0.639], ["Si", 0.566, 0.0415, 0.5798], ["O", 0.8863, 0.086, 0.4469], ["O", 0.1688, 0.6226, 0.1063], ["O", 0.7301, 0.8095, 0.4353], ["O", 0.3632, 0.6575, 0.8948], ["O", 0.5774, 0.0494, 0.9256], ["Si", 0.7845, 0.6931, 0.1365], ["O", 0.2743, 0.9209, 0.885], ["Si", 0.2517, 0.3309, 0.2717], ["O", 0.0786, 0.8057, 0.1883], ["Si", 0.2342, 0.3451, 0.5301], ["O", 0.8336, 0.3332, 0.9887], ["O", 0.8834, 0.5049, 0.6962], ["Si", 0.2134, 0.199, 0.7289], ["O", 0.4778, 0.4759, 0.8669], ["O", 0.3761, 0.3831, 0.2496], ["O", 0.1688, 0.4311, 0.2255], ["O", 0.0068, 0.1928, 0.0376], ["O", 0.5863, 0.234, 0.273], ["Si", 0.3705, 0.5318, 0.9405], ["O", 0.5762, 0.0359, 0.1553], ["O", 0.4696, 0.953, 0.5475], ["Si", 0.6585, 0.4798, 0.1809], ["O", 0.5294, 0.5682, 0.5855], ["Si", 0.183, 0.5659, 0.229], ["O", 0.7097, 0.1886, 0.0888], ["O", 0.6109, 0.0159, 0.7065], ["O", 0.2571, 0.4608, 0.9267], ["O", 0.0461, 0.3895, 0.9511], ["O", 0.0675, 0.0091, 0.5582], ["Si", 0.6452, 0.7425, 0.3512], ["Si", 0.0429, 0.0676, 0.0735], ["Si", 0.1541, 0.3979, 0.8683], ["Si", 0.9329, 0.022, 0.5561], ["O", 0.347, 0.1768, 0.7126], ["Dy", 0.3549, 0.8282, 0.3012], ["O", 0.7263, 0.4683, 0.552], ["O", 0.7366, 0.5688, 0.1185], ["O", 0.2214, 0.3075, 0.4009], ["O", 0.0601, 0.632, 0.6429], ["O", 0.9484, 0.234, 0.8283], ["O", 0.6461, 0.6144, 0.401], ["Si", 0.3673, 0.8679, 0.5813], ["Si", 0.5378, 0.9818, 0.0372], ["O", 0.3992, 0.5192, 0.0709], ["O", 0.9798, 0.9731, 0.0092], ["Si", 0.0029, 0.7251, 0.2701], ["O", 0.7088, 0.7526, 0.2292], ["O", 0.1451, 0.0857, 0.7484]]}, "structure_after_r2scan": {"lattice_angstrom": [[11.924, 0.294, 0.258], [0.294, 11.929, 0.173], [0.258, 0.173, 11.855]], "sites_fractional": [["O", 0.6562, 0.4604, 0.759], ["Si", 0.1445, 0.7568, 0.0858], ["Si", 0.8521, 0.1889, 0.743], ["O", 0.2341, 0.2077, 0.2117], ["O", 0.8289, 0.6896, 0.5822], ["O", 0.5168, 0.1627, 0.5598], ["O", 0.0577, 0.0758, 0.2115], ["Si", 0.7018, 0.3046, 0.0104], ["O", 0.3131, 0.5835, 0.2653], ["O", 0.2671, 0.9898, 0.2811], ["O", 0.7421, 0.9084, 0.8658], ["O", 0.0807, 0.8844, 0.7523], ["O", 0.5323, 0.529, 0.2246], ["O", 0.4184, 0.7864, 0.6941], ["O", 0.5243, 0.8012, 0.3207], ["Si", 0.6179, 0.5252, 0.4914], ["O", 0.2331, 0.6466, 0.6804], ["O", 0.1956, 0.0452, 0.068], ["O", 0.6346, 0.7145, 0.8629], ["O", 0.1701, 0.2718, 0.6127], ["Si", 0.9558, 0.2857, 0.9421], ["Si", 0.1388, 0.976, 0.6699], ["Si", 0.6506, 0.1398, 0.2031], ["O", 0.7368, 0.2442, 0.4289], ["Si", 0.7667, 0.4344, 0.6718], ["O", 0.1236, 0.4687, 0.7462], ["Si", 0.2892, 0.9419, 0.0201], ["Si", 0.8381, 0.7919, 0.4915], ["Si", 0.4074, 0.4975, 0.199], ["O", 0.797, 0.7595, 0.0163], ["O", 0.2667, 0.9286, 0.6459], ["O", 0.7958, 0.2998, 0.6826], ["O", 0.0886, 0.6206, 0.3191], ["O", 0.8977, 0.095, 0.6558], ["O", 0.6235, 0.2911, 0.904], ["Dy", 0.2462, 0.7771, 0.799], ["O", 0.596, 0.8575, 0.0328], ["O", 0.1967, 0.4823, 0.5352], ["O", 0.8794, 0.8975, 0.5596], ["Si", 0.672, 0.0272, 0.8294], ["O", 0.6331, 0.4059, 0.0722], ["Si", 0.9105, 0.6335, 0.6787], ["O", 0.2595, 0.8276, 0.0989], ["O", 0.1969, 0.2747, 0.8351], ["Dy", 0.9537, 0.8457, 0.8845], ["O", 0.7449, 0.0805, 0.282], ["O", 0.9137, 0.7077, 0.7871], ["O", 0.9143, 0.6622, 0.1879], ["Si", 0.7644, 0.1109, 0.4119], ["Si", 0.1951, 0.0796, 0.2134], ["Si", 0.6504, 0.3248, 0.358], ["Dy", 0.5171, 0.6425, 0.7541], ["O", 0.5161, 0.3005, 0.7218], ["O", 0.7203, 0.4063, 0.2697], ["O", 0.3382, 0.8115, 0.4772], ["Si", 0.1499, 0.5583, 0.6423], ["O", 0.6842, 0.0383, 0.4968], ["Si", 0.5651, 0.3752, 0.8143], ["Si", 0.6862, 0.8013, 0.9403], ["O", 0.9289, 0.7689, 0.385], ["O", 0.3713, 0.3404, 0.5632], ["O", 0.7621, 0.1236, 0.8249], ["O", 0.4065, 0.9772, 0.0672], ["O", 0.1053, 0.7671, 0.959], ["O", 0.5724, 0.4106, 0.4339], ["Si", 0.4369, 0.2443, 0.6361], ["Si", 0.5742, 0.0384, 0.581], ["O", 0.8947, 0.0812, 0.4368], ["O", 0.1702, 0.6238, 0.1119], ["O", 0.7144, 0.8153, 0.4427], ["O", 0.3631, 0.6492, 0.8846], ["O", 0.5771, 0.0501, 0.9297], ["Si", 0.7914, 0.6938, 0.1412], ["O", 0.2861, 0.926, 0.8915], ["Si", 0.2532, 0.3251, 0.2697], ["O", 0.0662, 0.8026, 0.1947], ["Si", 0.2411, 0.3538, 0.5281], ["O", 0.8296, 0.333, 0.9759], ["O", 0.8646, 0.5086, 0.7118], ["Si", 0.2122, 0.2011, 0.7234], ["O", 0.4671, 0.4642, 0.8609], ["O", 0.3776, 0.3705, 0.2382], ["O", 0.1676, 0.4275, 0.2262], ["O", 0.0072, 0.1935, 0.0309], ["O", 0.5858, 0.2377, 0.2794], ["Si", 0.3612, 0.5243, 0.9367], ["O", 0.5732, 0.0452, 0.1586], ["O", 0.4827, 0.9493, 0.555], ["Si", 0.6557, 0.4835, 0.1764], ["O", 0.537, 0.5786, 0.5868], ["Si", 0.1809, 0.5608, 0.2338], ["O", 0.7092, 0.1938, 0.0903], ["O", 0.6148, 0.0181, 0.7099], ["O", 0.247, 0.4609, 0.9261], ["O", 0.0366, 0.3905, 0.9377], ["O", 0.072, 0.9986, 0.5536], ["Si", 0.6457, 0.7504, 0.3496], ["Si", 0.042, 0.0682, 0.0745], ["Si", 0.151, 0.4021, 0.8605], ["Si", 0.937, 0.0172, 0.5499], ["O", 0.3456, 0.1695, 0.705], ["Dy", 0.3519, 0.8247, 0.305], ["O", 0.734, 0.4712, 0.5459], ["O", 0.7296, 0.5805, 0.1228], ["O", 0.2322, 0.3076, 0.4029], ["O", 0.0298, 0.6152, 0.6092], ["O", 0.9505, 0.2279, 0.8202], ["O", 0.6503, 0.6176, 0.3912], ["Si", 0.381, 0.8653, 0.5876], ["Si", 0.5403, 0.9833, 0.0462], ["O", 0.3933, 0.515, 0.0662], ["O", 0.9841, 0.9738, 0.0142], ["Si", 0.9947, 0.7161, 0.2772], ["O", 0.7227, 0.7667, 0.2332], ["O", 0.142, 0.091, 0.7375]]}, "run_times": ["r²SCAN and HSE06 on the channel in our DFT code, 2 runs (3 to 12 atoms): 22 to 28 s each on 16 vCPUs (AMD EPYC, Intel Xeon).", "melt, quench and vibrations of the glass with PET-MAD, 6 runs (115 atoms): 2,038 to 2,723 s each on 4 vCPUs (AMD EPYC).", "r²SCAN relaxation of the glass in our DFT code, 6 runs (115 atoms): 139 to 423 s each on 16 vCPUs (AMD EPYC, Intel Xeon).", "levels of the glass in our DFT code, once with HSE06 and twice with dielectric-dependent PBE0, 6 runs (115 atoms): 228 to 382 s each on 16 vCPUs (AMD EPYC, Intel Xeon).", "melt and quench of the film with PET-MAD, 16 runs (136 atoms): 993 to 2,637 s each on 4 vCPUs (AMD EPYC, Intel Xeon).", "relaxation of the sheet on the film with PET-MAD and D3, 16 runs (172 atoms): 380 to 764 s each on 4 vCPUs (AMD EPYC, Intel Xeon).", "r²SCAN+rVV10 relaxation of the stack in our DFT code, 16 runs (172 atoms): 60 to 128 s each on 16 vCPUs (AMD EPYC, Intel Xeon)."]}